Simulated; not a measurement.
{"formula": "RbK3Sb2O5", "space_group": "Cm", "property": "Bader charges", "method": {"name": "r²SCAN, with Bader's analysis of the density", "program": "our DFT code", "known_error": "In our tests on over 100 crystals, our DFT code's and VASP's mean charges of an element differed by 0.01 e in the median, and by about 0.3 e at most, in perchlorates, where our DFT code's match a calculation with all the electrons."}, "notes": ["A Bader charge is not an oxidation state: in a salt it's usually smaller, and in an alloy it also counts how the atoms share the space.", "Our own script averages the atoms' charges, and gives any maximum of the density on a bond between two like atoms of a non-metal or metalloid to those atoms.", "The values leave out spin–orbit coupling.", "The remaining notes are on the crystal's structure and ground state.", "The gap in r²SCAN is typically 20 to 30% too narrow, by our tests."], "values": {"mean_charges_e": {"Rb": 0.83, "K": 0.84, "Sb": 1.68, "O": -1.34}, "mean_basin_volumes_Å3": {"Rb": 27.4, "K": 20.6, "Sb": 28.1, "O": 19.0}}, "structure": {"cell": {"a": 9.71, "b": 6.525, "c": 7.675, "beta": 98.29}, "sites": [["Rb", "2a", 0, 0, 0], ["K", "2a", 0.0019, 0, 0.507], ["K", "2a", 0.332, 0, 0.3662], ["K", "2a", 0.6592, 0, 0.6406], ["Sb", "2a", 0.3566, 0, 0.8385], ["Sb", "2a", 0.6646, 0, 0.1924], ["O", "2a", 0.5575, 0, 0.9494], ["O", "4b", 0.0794, 0.2756, 0.2961], ["O", "4b", 0.3739, 0.2245, 0.6832]], "relaxed_in": "r²SCAN", "starting_structure": "a calculated one from the Open Quantum Materials Database"}, "ground_state": {"method": "r²SCAN", "program": "our DFT code", "energy_above_hull_meV_per_atom": 16, "magnetic_order": "none"}, "run_times": {"this_property": ["Our DFT code, r²SCAN single point with Bader charges (11 atoms, 180 k-points): 41 s on 4 vCPUs (Intel Xeon)."]}}